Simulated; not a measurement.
{"material": "amorphous Ge₄₄Sb₁₄Te₃₁Se₁₁", "nominal_atomic_percent": {"Ge": 44.0, "Sb": 14.0, "Se": 11.0, "Te": 31.0}, "how_its_cells_were_made": "A learned potential (a NEP) cooled 6 melts of about 100 atoms (starting temperature 1200 K) at 0.7 K/ps, under 0.3 GPa, and another, PET-MAD, annealed them. VASP, in r²SCAN+rVV10 without spin, then relaxed each glass's atoms and volume at 0 K. The melts were cooled under a load, which was chosen to bring six trial glasses near their measured densities. So fast a quench leaves more disorder than a real glass has, and the composition may really crystallise or unmix.", "cell": "Number 2 of 6. One cell's values scatter about the glass's.", "atoms_in_the_cell": {"Ge": 44, "Sb": 14, "Se": 11, "Te": 31}, "structure": {"method": "A learned potential's quench, last relaxed in r²SCAN+rVV10 by our DFT code.", "cubic_cell_side_angstrom": 14.358, "positions_angstrom": {"Ge": [[11.6, 9.56, 0.38], [3.44, 13.02, 1.91], [4.32, 9.98, 10.02], [11.87, 0.76, 1.94], [5.72, 5.65, 12.77], [3.33, 14.19, 8.46], [2.21, 2.89, 9.07], [2.7, 5.79, 4.54], [13.03, 6.03, 12.95], [0.94, 10.32, 9.12], [9.54, 1.26, 0.19], [3.79, 4.52, 1.7], [8.2, 11.45, 14.23], [1.62, 12.77, 3.5], [7.43, 14.05, 6.21], [7.52, 10.23, 5.36], [4.27, 12.55, 6.64], [13.42, 5.68, 6.13], [10.96, 12.39, 11.83], [9.09, 11.58, 2.31], [2.49, 13.63, 13.99], [9.43, 8.61, 5.76], [7.32, 14.09, 8.69], [0.27, 0.47, 3.5], [4.06, 8.5, 6.67], [12.11, 9.18, 8.04], [7.17, 6.25, 0.35], [6.4, 14.35, 1.12], [5.18, 9.13, 12.21], [8.33, 5.89, 7.78], [9.92, 2.13, 7.41], [5.76, 10.93, 13.84], [14.23, 3.62, 8.51], [5.75, 3.1, 8.32], [12.49, 5.25, 9.78], [10.02, 4.34, 12.73], [4.75, 10.88, 1.78], [5.72, 13.12, 4.68], [0.22, 2.91, 12.5], [11.71, 1.4, 5.81], [5.33, 3.17, 12.07], [2.24, 11.6, 5.56], [6.74, 11.34, 3.28], [4.0, 8.71, 2.7]], "Sb": [[5.81, 10.46, 7.52], [0.27, 10.89, 2.14], [12.22, 12.07, 1.11], [13.74, 7.96, 4.63], [0.13, 3.06, 4.33], [13.89, 8.2, 14.28], [2.31, 9.05, 4.74], [6.28, 7.63, 3.74], [13.02, 6.61, 2.23], [9.31, 1.16, 9.82], [13.76, 13.97, 9.94], [10.48, 8.09, 2.34], [11.55, 9.8, 4.5], [2.47, 6.86, 1.52]], "Se": [[7.13, 8.48, 1.13], [9.44, 5.56, 0.44], [14.26, 0.85, 1.21], [0.49, 5.27, 11.56], [1.5, 5.34, 6.59], [3.15, 3.48, 3.78], [3.13, 1.88, 7.04], [4.82, 0.42, 3.16], [11.06, 6.49, 11.59], [5.4, 0.82, 9.6], [13.4, 7.07, 8.25]], "Te": [[2.15, 1.23, 11.1], [7.43, 11.7, 9.65], [3.24, 3.02, 14.03], [12.29, 3.87, 14.24], [9.9, 9.96, 12.68], [9.48, 8.41, 8.42], [12.32, 13.59, 4.37], [8.92, 6.18, 4.98], [8.8, 14.27, 2.48], [12.76, 2.22, 10.41], [1.9, 10.95, 14.2], [6.32, 4.96, 2.53], [9.31, 12.23, 5.96], [4.97, 6.12, 6.02], [14.35, 11.47, 6.92], [13.18, 9.68, 10.51], [7.76, 3.67, 10.16], [14.18, 1.55, 6.79], [7.06, 2.43, 0.2], [4.84, 13.11, 12.66], [3.5, 7.19, 13.08], [13.23, 13.17, 12.88], [2.49, 11.75, 10.67], [6.97, 7.43, 11.25], [7.97, 2.19, 5.67], [2.61, 8.12, 8.89], [10.71, 4.62, 7.64], [11.14, 12.91, 9.23], [4.0, 4.63, 9.83], [11.55, 3.03, 3.75], [8.72, 13.68, 12.74]]}}, "density": {"method": "The volume that VASP's r²SCAN+rVV10 gave after the learned potential's quench.", "known_error": "It was about 4% under the measured density in 32 chalcogenide glasses and films.", "g_per_cm3": 5.46}, "thermal_conductivity": {"method": "Calculated by the harmonic theory of Allen and Feldman, in r²SCAN+rVV10 without spin, by our plane-wave PAW DFT code. That relaxed the cell's atoms again at its volume, to 0.003 eV/Å, and found its force constants by perturbation theory, at 300 eV and Γ. They were interpolated to 4×4×4 wavevectors. The long-ranged forces of the Born charges are left out in this cell, where the filled and empty levels at that k-point, which may be a defect's, lie within 0.5 eV, and the levels there are smeared by 0.05 eV. A mode's diffusivity sums its couplings to the others by the heat flux, and we gave that sum's delta function a Gaussian's standard deviation of 0.35 meV, which is four spacings of the lower half of the modes. The modes have Bose–Einstein statistics, and the structure is frozen at every temperature. Anharmonicity, the long free paths of sound waves, any electrons' heat and a film's interfaces are left out.", "known_error": "It usually reads low, and it failed its check on changes. For about 35 chalcogenide glasses and films at room temperature, it gave a median of about 0.75 of the measured value, and 0.6 to 1.15 for eight in ten. Most bulk selenides read about 0.7, as did Ge₂Sb₂Te₅, the best-measured film, while one laboratory's films and two Te-rich glasses mostly read high. It followed the changes among bulk Ge–Ga–Se glasses, but among like tellurides it did worse than assuming none. Other temperatures are unchecked, and many such glasses soften or crystallise below 600 K.", "at_300_k_w_per_m_k": 0.165, "along_x_y_and_z_at_300_k_w_per_m_k": [0.178, 0.138, 0.18], "by_temperature_w_per_m_k": {"100 K": 0.152, "150 K": 0.16, "200 K": 0.163, "250 K": 0.164, "300 K": 0.165, "400 K": 0.166, "500 K": 0.167, "600 K": 0.167}}, "run_times": ["r²SCAN+rVV10 relaxation, perturbation theory and Allen–Feldman sums in our DFT code (100 atoms): 1,120 s on 16 vCPUs (AMD EPYC)."]}